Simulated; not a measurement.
{"formula": "BiRuF6", "space_group": "R-3", "property": "phonon spectrum", "method": {"name": "harmonic phonons by finite displacements in r²SCAN", "program": "Our DFT code for the forces and phonopy 4.13 for the interpolation, with our own scripts for the force constants and sums", "known_error": "In our tests of r²SCAN, 11 of 136 crystals with a measured structure had an imaginary mode, and in 7 crystals whose lowest mode was at 20i to 73i cm⁻¹, VASP's lay within 9 cm⁻¹ of it."}, "notes": ["The force constants are from frozen waves at 4 distinct wavevectors, on a superlattice that is at least 10 Å across.", "The LO–TO splitting is from Born charges and ε∞ found by perturbation theory in our DFT code with PBEsol+U, on the crystal as relaxed in PBEsol+U, with a U of 3.5 eV on Ru, so the longitudinal modes and the highest frequency are less sure than the rest.", "The optical frequencies at Γ are without the shift of the longitudinal modes.", "The zone's boundary is listed only where a wave doubles the cell.", "The dispersion's lines are in the reciprocal axes of the conventional cell, and run from Γ up to the wave that doubles the primitive cell. A point with * is interpolated, which is least sure for the lowest branches, and can make a real mode imaginary. At ζ = 0 the longitudinal modes have their shift for that direction.", "A negative frequency is an imaginary one.", "Wavevectors q are in the reciprocal axes of the conventional cell.", "The vibrations are calculated without spin–orbit coupling, which can shift them with such heavy atoms.", "The remaining notes are on the crystal's structure and ground state.", "The ground state's two gaps alone don't show whether spin–orbit coupling has inverted the bands.", "With spin–orbit coupling a gap in r²SCAN is usually too narrow, unless the bands are inverted, so it needn't be nearer the real one than the gap without.", "The magnetic orders were compared without spin–orbit coupling, which is strong on Ru, and can change which is lowest.", "r²SCAN can choose the wrong magnetic order, or give one to a crystal that really has none."], "caution": "Some of these results are doubtful; see the notes after them.", "values": {"has_imaginary_modes": true, "most_imaginary_frequency_cm-1": -37, "most_imaginary_at": "q = (1/2, 0, 1/2)", "highest_frequency_cm-1": 579, "optical_frequencies_at_gamma_cm-1": [112, 112, 118, 118, 121, 166, 166, 195, 210, 244, 253, 253, 261, 265, 265, 354, 354, 437, 437, 437, 557], "highest_longitudinal_frequency_at_gamma_cm-1": 572, "frequencies_at_zone_boundary_cm-1": {"q = (1/2, 0, 1/2)": [-37, 18, 48, 77, 99, 108, 118, 118, 150, 161, 171, 172, 197, 215, 227, 278, 294, 305, 312, 335, 478, 485, 532, 563], "q = (0, 1/2, 1)": [-27, 22, 33, 87, 101, 106, 117, 121, 149, 175, 190, 220, 220, 238, 262, 264, 277, 293, 348, 434, 443, 453, 471, 550], "q = (0, 0, 3/2)": [25, 25, 30, 98, 98, 103, 103, 128, 137, 164, 164, 188, 188, 218, 265, 275, 275, 313, 313, 320, 482, 482, 540, 579]}, "dispersion_cm-1": {"(ζ, 0, 0)": {"ζ = 0": [0, 0, 0, 112, 118, 118, 121, 128, 166, 174, 195, 210, 244, 253, 253, 261, 265, 300, 354, 354, 437, 437, 557, 557], "ζ = 3/8*": [25, 36, 47, 67, 100, 111, 116, 120, 165, 170, 193, 198, 208, 218, 223, 267, 289, 296, 331, 340, 457, 472, 542, 561], "ζ = 3/4*": [22, 28, 45, 84, 98, 102, 114, 123, 153, 160, 177, 187, 219, 231, 247, 262, 294, 311, 320, 344, 438, 488, 543, 561], "ζ = 9/8*": [34, 39, 43, 82, 102, 107, 112, 114, 155, 175, 183, 194, 210, 219, 254, 273, 277, 308, 325, 331, 463, 470, 548, 571], "ζ = 3/2": [-27, 22, 33, 87, 101, 106, 117, 121, 149, 175, 190, 220, 220, 238, 262, 264, 277, 293, 348, 434, 443, 453, 471, 550]}, "(ζ, ζ, 0)": {"ζ = 0": [0, 0, 0, 112, 118, 118, 121, 128, 166, 174, 195, 210, 244, 253, 253, 261, 265, 300, 354, 354, 437, 437, 557, 557], "ζ = 1/6*": [13, 31, 47, 80, 92, 118, 120, 129, 161, 174, 190, 203, 216, 223, 254, 261, 278, 311, 322, 338, 442, 471, 544, 565], "ζ = 1/4*": [15, 27, 50, 73, 97, 110, 116, 119, 156, 162, 182, 200, 209, 226, 252, 264, 286, 300, 312, 355, 444, 480, 543, 554], "ζ = 1/3*": [19, 34, 46, 80, 101, 105, 110, 113, 156, 176, 187, 195, 208, 229, 249, 270, 288, 296, 309, 386, 445, 474, 526, 548], "ζ = 1/2": [-27, 22, 33, 87, 101, 106, 117, 121, 149, 175, 190, 220, 220, 238, 262, 264, 277, 293, 348, 434, 443, 453, 471, 550]}, "(0, 0, ζ)": {"ζ = 0": [0, 0, 0, 112, 112, 118, 118, 137, 166, 166, 195, 211, 244, 253, 253, 265, 265, 304, 354, 354, 437, 437, 557, 572], "ζ = 3/8*": [19, 19, 25, 106, 106, 119, 119, 130, 169, 169, 187, 214, 237, 237, 249, 273, 273, 306, 342, 342, 447, 447, 554, 574], "ζ = 3/4*": [33, 33, 43, 96, 96, 115, 115, 116, 172, 173, 173, 211, 211, 217, 257, 277, 277, 312, 324, 324, 465, 465, 548, 576], "ζ = 9/8*": [33, 33, 40, 93, 93, 109, 109, 116, 153, 171, 171, 191, 191, 218, 263, 276, 276, 315, 315, 318, 477, 477, 542, 578], "ζ = 3/2": [25, 25, 30, 98, 98, 103, 103, 128, 137, 164, 164, 188, 188, 218, 265, 275, 275, 313, 313, 320, 482, 482, 540, 579]}}, "density_of_states": {"bin_width_cm-1": 40, "percent_of_modes": [8, 5, 17, 5, 12, 11, 9, 8, 5, 1, 1, 7, 1, 6, 1], "percent_imaginary": 0.9}, "mean_frequency_cm-1": null, "zero_point_energy_meV_per_atom": null, "vibrational_entropy_J_per_K_mol_atoms": null, "isochoric_heat_capacity_J_per_K_mol_atoms": null}, "structure": {"cell": {"a": 5.303, "c": 14.885}, "sites": [["Bi", "3a", 0, 0, 0], ["Ru", "3b", 0, 0, 0.5], ["F", "18f", -0.0047, 0.3025, 0.5788]], "relaxed_in": "r²SCAN", "starting_structure": "a calculated one, made by putting other elements into a structure from the Materials Project or the Crystallography Open Database and relaxing it with the learned potential PET-OMat"}, "ground_state": {"method": "r²SCAN", "program": "our DFT code", "energy_above_hull_meV_per_atom": 69, "magnetic_order": "antiferromagnetic", "kind_of_order_is_decided_in_this_method": false}, "notes_on_the_results": {"notes": ["There are imaginary modes at 2 of the 4 wavevectors that were calculated. The lowest calculated mode is 37i cm⁻¹ at q = (1/2, 0, 1/2). It has 75% of its kinetic energy on F and 25% on Bi. F moves furthest. So the crystal would distort at 0 K, unless zero-point motion prevents it. Heat can make such a structure stable, which harmonic phonons can't show.", "The sums over the modes don't count as values, since they need every mode to be real. With every imaginary mode, which is 0.9% of all, taken as a real one of the same size, the sums over the zone give a mean frequency of 232 cm⁻¹, a zero-point energy of 43.1 meV per atom, and at 298 K an entropy of 31.1 and a heat capacity of 21.9 J/(K·mol of atoms). The lowest gap in the spectrum runs from 52 to 64 cm⁻¹.", "The forces are those of its calculated antiferromagnetic order at 0 K.", "The remaining notes are on the crystal's structure and ground state.", "The magnetic order is undecided, since the lowest states are too close to rank with confidence.", "The gap depends on the order: in r²SCAN and on the same k-points, another state, with a net moment of 1.0 μB per formula unit, has a gap that is 0.15 eV narrower.", "Without a U, the gap in r²SCAN of a compound with moments on an open d shell can be several times too narrow."]}, "run_times": {"this_property": ["Our DFT code, r²SCAN single point, 43 runs (spin-polarised): from 15 s (16 atoms, 256 k-points) to 2.1 min (32 atoms, 128 k-points) on 16 vCPUs (AMD EPYC), summing to 58 min.", "Our DFT code, PBEsol+U single point, 4 runs (16 atoms, spin-polarised): from 7 s (25 k-points, light settings) to 8 s (49 k-points) on 4 vCPUs (AMD EPYC), summing to 30 s.", "Our DFT code, PBEsol+U single point (16 atoms, 196 k-points, spin-polarised): 9 s on 16 vCPUs (AMD EPYC).", "Our DFT code, PBEsol+U search for the lowest filling of the orbitals, 2 runs (16 atoms, 16 k-points, spin-polarised, light settings): 4 to 36 s each on 4 vCPUs (AMD EPYC).", "Our DFT code, PBEsol+U relaxation (16 atoms, 49 k-points, spin-polarised, 6 steps): 12 s on 16 vCPUs (AMD EPYC).", "Our DFT code, PBEsol+U single point with band energies, 2 runs (16 atoms, 196 k-points, spin-polarised): 8 s (bands at 7 k-points) and 12 s (bands at 47 k-points) on 16 vCPUs (AMD EPYC).", "Our DFT code, PBEsol+U DFPT permittivity and Born charges with their ground state (16 atoms, 64 k-points, further k-points of its own for the field's response, spin-polarised): 47 s on 16 vCPUs (AMD EPYC).", "phonopy, phonon spectrum and thermal properties from given force constants (8 atoms): 4 s on 4 vCPUs (AMD EPYC).", "phonopy, phonon density of states from given force constants (8 atoms): 3 s on 4 vCPUs (AMD EPYC).", "phonopy, phonon dispersion from given force constants (8 atoms): 2 s on 4 vCPUs (AMD EPYC).", "Together these used 16 vCPU-hours."]}}